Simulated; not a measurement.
{"formula": "ScCo2ZnGe2", "space_group": "P-3m1", "property": "electric field gradients and quadrupole couplings", "method": {"name": "r²SCAN", "program": "dft", "known_error": "In our tests on 74 crystals, none a known magnet or with a U, 83 quadrupole couplings lay typically 10% from the measured ones, but small ones can be far off, and in four salts with nearly degenerate d orbitals Fe's Mössbauer splittings were mostly 1.6 to 3 times too large."}, "notes": ["The gradients are for atoms at rest. Vzz is the tensor's principal value of largest size. A coupling is the size of eQVzz/h, for the isotope's tabulated quadrupole moment Q (Stone, IAEA, INDC(NDS)-0833, 2021).", "The gradients are those of the magnetic state, whose order, uneven filling of the orbitals or slight distortion can give a site a gradient or an asymmetry that the structure's symmetry forbids. Where it makes a site's atoms differ, the largest is given. An NQR line leaves out the hyperfine field of that order, which would split it.", "The remaining notes are on the crystal's structure and ground state.", "r²SCAN puts the magnetic metals Cr, Fe and Co too low in energy beside many of their compounds, so one that has been made can seem unstable, most of all where that element is among its competing phases."], "caution": "Some of these results are doubtful; see the notes after them.", "values": {"sites": {"Sc": {"Vzz_1e21_V_per_m2": -0.21, "asymmetry": 0.79, "Vzz_axis": "along c (towards a neighbouring Zn)", "isotope": "45Sc", "quadrupole_coupling_size_MHz": 1.12, "highest_NQR_line_MHz": 0.224}, "Co": {"Vzz_1e21_V_per_m2": 2.68, "asymmetry": 0.02, "isotope": "59Co", "quadrupole_coupling_size_MHz": 27.2, "highest_NQR_line_MHz": 5.83}, "Zn": {"Vzz_1e21_V_per_m2": 5.27, "asymmetry": 0.06, "isotope": "67Zn", "quadrupole_coupling_size_MHz": 15.5, "highest_NQR_line_MHz": 4.66}, "Ge": {"Vzz_1e21_V_per_m2": 1.9, "asymmetry": 0.19, "isotope": "73Ge", "quadrupole_coupling_size_MHz": 8.99, "highest_NQR_line_MHz": 1.49}}}, "structure": {"cell": {"a": 3.984, "c": 6.277}, "sites": [["Sc", "1a", 0, 0, 0], ["Co", "2d", "1/3", "2/3", 0.3549], ["Zn", "1b", 0, 0, 0.5], ["Ge", "2d", "1/3", "2/3", 0.7421]], "relaxed_in": "r²SCAN", "starting_structure": "a calculated one from the Alexandria database"}, "ground_state": {"method": "r²SCAN", "program": "dft", "energy_above_hull_meV_per_atom": 54, "magnetic_order": "antiferromagnetic", "kind_of_order_is_decided_in_this_method": false}, "notes_on_the_results": {"notes": ["At Co, Zn and Ge, a coarser mesh of k-points may change the gradient by up to a quarter, or by 0.04 × 10²¹ V/m² where it is small.", "The remaining notes are on the crystal's structure and ground state.", "The magnetic order is undecided, since the lowest states are too close to rank with confidence. DFT often gives a metal weak moments that the real one lacks, so this one's may not be real."]}, "run_times": {"this_property": ["r²SCAN single point with electric field gradients, 2 runs (12 atoms, spin-polarised): 43 s (512 k-points) and 70 s (1,080 k-points) on 16 vCPUs (AMD EPYC)."]}}